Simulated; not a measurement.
{"material": "amorphous SiO₂/largely crystalline HfO₂ with an oxide layer of 50% Hg and 50% Sc", "family": "dipole layers between amorphous silica and largely crystalline hafnia", "design": {"dopant": "Sc", "codopant": "Hg", "share": 50}, "added_cations_1e14_per_cm2": {"Hg": 3.63, "Sc": 3.63}, "method": "Learned potentials made this structure. NEP89 quenched the two films, and PET-MAD relaxed them, and then, with every mass set to 25 u, melted the middle of the stack at 5000 K, held it at 3200 K for 4.5 ps, cooled it to 1400 K in 9 ps and then to 100 K, and relaxed it. r²SCAN at 500 eV (PAW, Γ point, dipole correction) then relaxed it for up to 12 steps, towards 0.12 eV/Å. Atoms tagged 0 stayed where the potentials put them, and those tagged 2 moved as one body. The undoped stacks' and crystalline oxides' values were calculated beforehand in the DFT code, with the same PAW files. A threshold shift is the vacuum step of a blank, which is the same stack with a layer of HfO₂, less this stack's.", "check_against_measurements": "This method missed its check: for six elements, differences between mean shifts were 0.32 V off, where 0.25 was allowed and predicting no change gives 0.44. That supports a large change's direction, and not its size. The other quantities are unchecked. No measured shift was compared for Hg. Measured with Sc alone, in other stacks: −0.05 V for a whole film of its oxide, with fixed charge taken out (Adachi et al., ECS Transactions 11(4), 157, 2007).", "limits": "There is no silicon channel, gate metal or fixed charge, and the layer was put at the interface by hand. The potentials have no explicit long-range electrostatics. PET-MAD's energies favour large dipoles more than r²SCAN's do, so it probably exaggerates differences between layers. The slab's free faces can set its gap. The melt's height is fixed by an assumed volume for each oxide, which the added thickness mostly repeats.", "note": "This is one small glass. Its step scatters from glass to glass by 0.6 to 1.2 V, depending on the layer, so only the mean of many is a prediction. A state's shares are as the DFT code divides it among the atoms, and another division would give other shares.", "zero_of_the_shifts": "The blank only adds HfO₂ to HfO₂, which should shift nothing, yet its vacuum step lies 0.26 ± 0.05 V from that of the stack with no layer, for an unknown cause. So the zero of these shifts is unsure by about that much, and those from the blank were mostly more negative than the measured ones.", "r2SCAN": {"vacuum_step_hafnia_less_silica_eV": -1.689, "slab_gap_eV": 3.137, "highest_filled_state_shares": {"O": 0.91, "Si": 0.03, "Hf": 0.0, "Hg": 0.06, "Sc": 0.0}, "lowest_empty_state_shares": {"O": 0.49, "Si": 0.01, "Hf": 0.06, "Hg": 0.42, "Sc": 0.01}, "threshold_shift_V": 0.518, "largest_force_left_eV_per_angstrom": 1.692, "dopants": {"Hg": {"effective_coordination_number": 2.22, "oxygen_bond_angstrom": 2.022, "share_of_its_oxygens_on_Si": 0.4, "share_of_its_oxygens_on_Hf": 0.9}, "Sc": {"effective_coordination_number": 4.06, "oxygen_bond_angstrom": 2.054, "share_of_its_oxygens_on_Si": 0.35, "share_of_its_oxygens_on_Hf": 0.82}}, "Si_O_Si_bridges": 41, "oxygens_on_one_Si": 14, "O_O_bonds": 0}, "structure_from_the_learned_potentials": {"cell_angstrom": [10.5, 10.5, 29.0], "elements": "O O O O O Si Si O O O O O O O Si O O Si O O O Si Si Si Si O O Si O O O Si O Si O O O O O O O Si O O O Si O Si O O Si Si O O Si O Si O O Si Si O O O Si O Si O O Si O Si Hf Hf Hf Hf Hf O O O O Hf O O Hf O Hf Hf Hf O O O O Hf O Hf O O O O O O O O O O O O O O O Hf Hf O Hf O Hf O O O Hf O Hf O O O O Hf O Hf O Hf Hf Hf O O O O O O O O O Hf O Hg O O O Hg O Sc Sc O Sc O Hg Sc O O O Hg", "tags": "111011110011111000011110100010110000011011011000010000010010110001100001212121212122212122111222111222212211211212212212111122111111212212212211111111111111111111", "positions_angstrom": [[1.395, 8.043, 12.921], [2.28, 7.81, 10.477], [2.224, 4.597, 10.064], [6.349, 4.383, 5.811], [6.988, 8.979, 9.326], [2.646, 7.595, 12.038], [2.143, 4.787, 11.68], [2.774, 10.392, 10.18], [3.03, 7.819, 6.164], [0.044, 4.913, 8.542], [5.476, 10.148, 13.818], [7.598, 2.844, 12.203], [7.973, 10.144, 11.67], [8.092, 5.041, 10.744], [3.952, 9.836, 13.374], [4.617, 9.996, 6.332], [5.6, 1.878, 5.818], [1.66, 4.864, 8.598], [2.139, 3.711, 7.566], [3.053, 6.045, 12.155], [7.498, 7.567, 11.533], [7.821, 3.44, 10.7], [2.477, 9.0, 9.436], [7.954, 4.515, 6.076], [6.916, 6.152, 10.992], [3.749, 8.804, 8.512], [10.024, 2.492, 7.497], [2.183, 3.877, 5.945], [6.506, 2.989, 9.892], [4.959, 3.397, 7.891], [3.936, 8.52, 12.413], [3.68, 3.009, 13.654], [3.728, 3.622, 5.515], [8.817, 10.15, 6.212], [9.662, 0.844, 5.48], [1.021, 2.878, 5.35], [1.15, 9.013, 8.51], [5.191, 2.43, 13.293], [6.373, 6.494, 9.454], [2.187, 6.271, 8.003], [0.631, 5.036, 12.137], [3.918, 0.752, 10.948], [5.723, 0.973, 8.29], [9.408, 8.535, 10.006], [0.466, 9.735, 16.408], [6.803, 7.678, 8.362], [1.872, 5.429, 5.536], [10.202, 9.527, 8.994], [5.679, 7.827, 7.193], [0.673, 0.139, 13.804], [5.149, 3.364, 6.263], [10.038, 2.383, 5.869], [9.385, 9.998, 7.713], [8.171, 4.303, 7.691], [5.798, 0.552, 6.708], [4.012, 2.117, 10.043], [9.48, 3.697, 8.439], [8.848, 3.365, 5.329], [2.532, 2.194, 14.578], [4.233, 8.568, 6.998], [7.937, 8.878, 10.674], [9.116, 2.974, 9.842], [7.244, 10.468, 6.328], [8.555, 5.945, 5.559], [9.135, 7.288, 6.278], [10.428, 0.398, 9.841], [5.294, 2.345, 9.071], [8.223, 7.359, 7.637], [0.26, 7.228, 6.456], [1.817, 6.752, 6.492], [8.934, 8.699, 5.477], [0.933, 1.676, 14.307], [0.909, 1.423, 23.234], [1.34, 3.201, 16.816], [3.503, 3.173, 22.15], [1.093, 8.738, 14.783], [8.751, 6.673, 22.126], [0.859, 2.608, 18.764], [2.387, 4.922, 21.854], [8.669, 1.825, 17.653], [7.632, 4.924, 21.842], [9.719, 1.365, 19.264], [4.874, 3.177, 23.623], [7.316, 10.167, 23.66], [6.168, 1.421, 23.246], [10.041, 7.462, 18.058], [3.504, 6.675, 22.147], [4.785, 4.796, 16.456], [8.749, 10.173, 22.125], [2.06, 3.171, 23.671], [6.19, 3.418, 16.334], [1.763, 7.437, 16.302], [2.849, 4.55, 17.28], [6.168, 4.923, 23.243], [10.118, 3.173, 23.601], [0.913, 4.92, 23.236], [3.267, 3.117, 20.035], [2.934, 1.722, 17.446], [8.312, 4.267, 14.764], [4.913, 1.429, 21.664], [4.914, 8.423, 21.663], [7.317, 6.673, 23.657], [2.059, 6.673, 23.663], [0.906, 0.079, 19.162], [7.633, 8.422, 21.839], [10.16, 1.426, 21.645], [8.736, 10.115, 19.864], [6.353, 7.659, 19.169], [10.161, 8.427, 21.646], [5.451, 0.351, 11.148], [3.214, 8.646, 18.072], [6.17, 8.42, 23.241], [3.036, 4.947, 19.279], [7.316, 3.174, 23.659], [0.912, 8.424, 23.234], [10.067, 4.397, 17.352], [3.502, 10.176, 22.146], [4.872, 10.176, 23.618], [4.997, 5.065, 18.54], [2.058, 10.174, 23.667], [9.764, 4.937, 19.358], [1.145, 5.492, 19.241], [8.375, 8.352, 18.924], [8.576, 6.494, 20.029], [10.119, 6.674, 23.601], [4.873, 6.675, 23.623], [0.185, 2.589, 13.238], [0.22, 6.276, 16.353], [10.056, 7.256, 14.886], [6.7, 0.861, 12.704], [5.658, 6.391, 15.893], [8.122, 3.507, 16.683], [8.75, 3.174, 22.126], [2.498, 1.319, 19.32], [2.385, 1.425, 21.851], [10.161, 4.921, 21.648], [4.227, 4.259, 14.567], [2.388, 8.427, 21.853], [4.911, 4.928, 21.663], [3.716, 10.29, 20.035], [10.117, 10.179, 23.6], [7.632, 1.422, 21.848], [0.896, 4.636, 15.284], [4.47, 8.447, 19.495], [7.84, 1.17, 14.355], [4.275, 0.204, 16.612], [0.305, 1.91, 15.78], [7.789, 4.81, 18.249], [3.321, 0.629, 12.505], [8.021, 10.342, 15.779], [7.794, 8.983, 17.224], [1.196, 8.838, 17.894], [6.466, 4.095, 13.6], [2.882, 3.49, 12.339], [6.561, 5.609, 19.569], [9.032, 3.163, 20.047], [5.329, 8.394, 16.157], [10.159, 4.411, 13.683], [6.098, 5.412, 12.191], [3.61, 6.747, 20.072], [3.032, 9.542, 14.677], [0.211, 0.279, 11.785]]}, "structure_after_r2SCAN": {"cell_angstrom": [10.5, 10.5, 29.0], "elements": "O O O O O Si Si O O O O O O O Si O O Si O O O Si Si Si Si O O Si O O O Si O Si O O O O O O O Si O O O Si O Si O O Si Si O O Si O Si O O Si Si O O O Si O Si O O Si O Si Hf Hf Hf Hf Hf O O O O Hf O O Hf O Hf Hf Hf O O O O Hf O Hf O O O O O O O O O O O O O O O Hf Hf O Hf O Hf O O O Hf O Hf O O O O Hf O Hf O Hf Hf Hf O O O O O O O O O Hf O Hg O O O Hg O Sc Sc O Sc O Hg Sc O O O Hg", "tags": "111011110011111000011110100010110000011011011000010000010010110001100001212121212122212122111222111222212211211212212212111122111111212212212211111111111111111111", "positions_angstrom": [[1.539, 8.018, 13.042], [2.26, 7.869, 10.526], [2.225, 4.592, 10.058], [6.349, 4.383, 5.811], [6.989, 8.996, 9.317], [2.705, 7.581, 12.042], [2.155, 4.815, 11.657], [2.79, 10.406, 10.168], [3.03, 7.819, 6.164], [0.044, 4.913, 8.542], [5.526, 10.076, 13.864], [7.624, 2.905, 12.202], [7.998, 10.213, 11.621], [8.069, 5.099, 10.787], [3.975, 9.87, 13.282], [4.617, 9.996, 6.332], [5.6, 1.878, 5.818], [1.66, 4.864, 8.598], [2.139, 3.711, 7.566], [3.126, 6.042, 12.107], [7.484, 7.638, 11.559], [7.812, 3.505, 10.687], [2.475, 9.011, 9.425], [7.954, 4.515, 6.076], [6.892, 6.215, 11.027], [3.749, 8.804, 8.512], [10.024, 2.492, 7.497], [2.183, 3.877, 5.945], [6.498, 2.988, 9.922], [4.959, 3.397, 7.891], [4.011, 8.508, 12.41], [3.677, 3.073, 13.608], [3.728, 3.622, 5.515], [8.817, 10.15, 6.212], [9.662, 0.844, 5.48], [1.021, 2.878, 5.35], [1.15, 9.013, 8.51], [5.182, 2.451, 13.326], [6.353, 6.527, 9.489], [2.187, 6.271, 8.003], [0.669, 5.145, 12.144], [3.927, 0.764, 10.922], [5.723, 0.973, 8.29], [9.418, 8.54, 10.025], [0.901, 10.062, 16.334], [6.803, 7.678, 8.362], [1.872, 5.429, 5.536], [10.202, 9.527, 8.994], [5.679, 7.827, 7.193], [0.683, 0.258, 13.775], [5.149, 3.364, 6.263], [10.038, 2.383, 5.869], [9.385, 9.998, 7.713], [8.171, 4.303, 7.691], [5.798, 0.552, 6.708], [4.044, 2.126, 10.048], [9.48, 3.697, 8.439], [8.848, 3.365, 5.329], [2.529, 2.236, 14.482], [4.233, 8.568, 6.998], [7.945, 8.913, 10.65], [9.113, 3.02, 9.866], [7.244, 10.468, 6.328], [8.555, 5.945, 5.559], [9.135, 7.288, 6.278], [10.42, 0.419, 9.815], [5.305, 2.352, 9.052], [8.223, 7.359, 7.637], [0.26, 7.228, 6.456], [1.817, 6.752, 6.492], [8.934, 8.699, 5.477], [0.911, 1.814, 14.267], [0.709, 1.704, 23.136], [1.088, 3.564, 16.811], [3.304, 3.454, 22.051], [0.957, 8.862, 14.72], [8.552, 6.954, 22.028], [0.658, 2.912, 18.737], [2.187, 5.202, 21.755], [8.535, 2.044, 17.564], [7.432, 5.204, 21.743], [9.556, 1.609, 19.23], [4.675, 3.458, 23.524], [7.117, 10.448, 23.561], [5.969, 1.702, 23.147], [9.785, 7.887, 17.923], [3.305, 6.955, 22.048], [4.668, 5.025, 16.364], [8.55, 10.453, 22.027], [1.861, 3.451, 23.572], [6.048, 3.632, 16.222], [1.498, 7.535, 16.289], [2.734, 4.744, 17.144], [5.969, 5.203, 23.144], [9.919, 3.453, 23.503], [0.713, 5.201, 23.138], [3.072, 3.426, 19.937], [2.823, 2.016, 17.438], [8.216, 4.397, 14.722], [4.714, 1.71, 21.566], [4.714, 8.704, 21.564], [7.118, 6.954, 23.559], [1.86, 6.954, 23.565], [0.738, 0.347, 19.058], [7.433, 8.703, 21.74], [9.961, 1.707, 21.546], [8.53, 10.41, 19.797], [6.168, 7.845, 19.211], [9.962, 8.708, 21.548], [5.43, 0.314, 11.237], [3.235, 8.94, 17.834], [5.971, 8.701, 23.143], [2.856, 5.234, 19.156], [7.117, 3.455, 23.561], [0.713, 8.705, 23.135], [9.81, 4.667, 17.295], [3.302, 10.457, 22.047], [4.673, 10.457, 23.519], [4.82, 5.358, 18.423], [1.858, 10.454, 23.568], [9.584, 5.167, 19.337], [0.952, 5.77, 18.984], [8.145, 8.632, 18.921], [8.422, 6.752, 19.931], [9.92, 6.955, 23.502], [4.673, 6.955, 23.524], [0.166, 2.677, 13.162], [-0.158, 6.582, 16.319], [9.778, 7.747, 14.892], [6.794, 0.995, 12.604], [5.606, 6.577, 15.685], [7.96, 3.734, 16.674], [8.55, 3.454, 22.028], [2.322, 1.595, 19.288], [2.186, 1.706, 21.753], [9.962, 5.202, 21.55], [4.142, 4.36, 14.499], [2.188, 8.707, 21.754], [4.712, 5.208, 21.565], [3.473, 10.518, 19.923], [9.917, 10.459, 23.501], [7.433, 1.703, 21.75], [0.62, 4.938, 15.245], [4.325, 8.707, 19.395], [7.825, 1.192, 14.301], [3.238, 0.39, 16.253], [0.306, 2.145, 15.729], [7.576, 5.023, 18.234], [3.318, 0.64, 12.488], [7.761, 10.538, 15.869], [7.306, 9.271, 17.316], [1.154, 9.028, 17.876], [6.406, 4.177, 13.666], [2.876, 3.5, 12.29], [6.361, 5.834, 19.572], [8.808, 3.408, 19.958], [5.698, 8.307, 14.911], [10.068, 4.478, 13.578], [6.087, 5.516, 12.26], [3.352, 7.062, 19.93], [3.139, 9.533, 14.656], [0.239, 0.345, 11.739]]}, "run_times": ["melt and quench of 2 cells with the learned potential PET-MAD, 64 runs (162 atoms): 2,800 to 8,957 s each on 4 vCPUs (AMD EPYC, Intel Xeon).", "r²SCAN relaxation, 122 runs (162 atoms): 133 to 1,452 s each on 16 vCPUs (AMD EPYC, Intel Xeon).", "HSE06 single point, 2 runs (162 atoms): 422 to 810 s each on 16 vCPUs (AMD EPYC, Intel Xeon)."]}